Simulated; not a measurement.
{"formula": "Ta2Ge", "space_group": "Pnma", "property": "plasma frequency and Fermi velocity", "method": {"name": "r²SCAN", "program": "The DFT code and BoltzTraP2 26.3.1", "known_error": "In our tests on 28 metals, its plasma frequencies missed the measured ones by 13% in the median and were mostly too high, most of all in the magnets Fe and FeSn, at 1.7 and 2.6 times the measured."}, "notes": ["BoltzTraP2 interpolated the bands from 1176 irreducible k-points. The sums over the Fermi surface are at 300 K, without spin–orbit coupling. The plasma frequency is Drude's, unscreened. All electrons are taken to have one mean free path λ, which isn't calculated. Correlations that make electrons heavier are left out."], "values": {"plasma_frequency_eV": 3.29, "rms_fermi_velocity_1e5_m_per_s": 4.65, "resistivity_times_mean_free_path_1e-16_ohm_m2": 22.5, "lowest_plasma_frequency_eV": 2.64, "highest_plasma_frequency_eV": 3.62, "resistivity_times_mean_free_path_along_best_axis_1e-16_ohm_m2": 19.2, "resistivity_times_mean_free_path_along_worst_axis_1e-16_ohm_m2": 32.4}, "structure": {"cell": {"a": 6.804, "b": 3.522, "c": 8.443}, "sites": [["Ta", "4c", 0.0444, 0.25, 0.169], ["Ta", "4c", 0.1393, 0.25, 0.563], ["Ge", "4c", 0.2493, 0.25, 0.8584]], "relaxed_in": "r²SCAN", "starting_structure": "a calculated one from the Open Quantum Materials Database"}, "ground_state": {"method": "r²SCAN", "program": "dft", "energy_above_hull_meV_per_atom": 6, "magnetic_order": "none"}, "notes_on_the_results": {"notes": ["The plasma frequency is 3.62 eV along c, 3.53 along a and 2.64 along b, with a root mean square of 3.29. On their own k-mesh, these sums have 0.32 states per eV and atom at the Fermi level.", "The resistivity times λ is 19.2 × 10⁻¹⁶ Ω m² along c, 19.8 along a and 32.4 along b, with a harmonic mean of 22.5."]}, "run_times": {"this_property": ["r²SCAN single point with band energies, 3 runs (12 atoms, 240 k-points): from 27 s (bands at 75 k-points) to 56 s (bands at 450 k-points) on 4 vCPUs (Intel Xeon 6975P-C), summing to 1.9 min.", "r²SCAN single point with band energies (12 atoms, 240 k-points, bands at 320 k-points): 3 s on one H100 GPU.", "r²SCAN single point with band energies, 3 runs (12 atoms, 240 k-points): from 11 s (bands at 320 k-points) to 46 s (bands at 1,176 k-points) on 16 vCPUs (AMD EPYC), summing to 72 s.", "BoltzTraP2, band interpolation and Boltzmann transport, 4 runs (12 atoms, 8 bands): from 3 s (75 irreducible k-points) to 9 s (1,176 irreducible k-points) on 4 vCPUs (AMD EPYC), summing to 21 s.", "Together these used 28 vCPU-minutes and 3 s of an H100."]}}